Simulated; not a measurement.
{"formula": "Fe4Ge", "space_group": "I4/m", "property": "orbital make-up of the electronic states", "method": {"name": "r²SCAN, with Löwdin's projections of the states", "program": "our DFT code", "known_error": "In our tests on 61 crystals, our DFT code and VASP agreed within 0.05 eV on a centre and 1 point on a share nine times in ten, but another choice of orbitals often changes a share by 10 to 60% of itself, and typically moves a centre by 0.1 eV, or by 0.3 for an early metal's d and 0.7 for a metal's p."}, "notes": ["Our DFT code projects the states on free atoms' orbitals, made orthogonal by Löwdin's method, and our own script averages over energy, so counts and shares are approximate.", "A shell's centre is the mean energy of the middle 80% of its filled states, over all its element's atoms, and its marks are the means around their 10% and 90% points. Its count includes its share of the bonds, so a formally empty shell has one too.", "Energies are from the Fermi level, and states are counted down to −12 eV, or −17 for Ge 4s and Ge 4p. A shell may have gaps between its marks, so its centre is a mean and needn't be a level. Weight in a distant band can pull a mark far out, and the centre too.", "Densities of states are of both spins, and are converged to about 5%, except beside narrow peaks and in dips. Those at the Fermi level are averaged over about 0.1 eV, so beside a steep edge they take in its tail.", "The rest of the states lies in shells that aren't named, such as most elements' outer s, or in no orbital, as between the atoms. Most metals' empty p shells aren't projected on, so their neighbours' counts and shares take in part of that weight.", "The remaining notes are on the crystal's structure and ground state.", "r²SCAN puts the magnetic metals Cr, Fe and Co too low in energy beside many of their compounds, so one that has been made can seem unstable, most of all where that element is among its competing phases.", "r²SCAN can give a metal moments that are too large, or that the real one lacks, and can choose the wrong order."], "values": {"filled_shells": {"Fe 3d": {"electrons_per_atom": 6.8, "centre_eV": -2.6, "lower_mark_eV": -4.7, "upper_mark_eV": -0.8}, "Ge 4s": {"electrons_per_atom": 1.5, "centre_eV": -9.74, "lower_mark_eV": -11.7, "upper_mark_eV": -3.7}, "Ge 4p": {"electrons_per_atom": 3.3, "centre_eV": -4.53, "lower_mark_eV": -7.2, "upper_mark_eV": -1.3}}, "states_at_the_fermi_level_per_eV_per_atom": 0.54, "mean_states_per_eV_per_atom_in_ranges_from_the_fermi_level": {"−1.5 to 0 eV": 0.89, "−0.3 to 0 eV": 0.71, "0 to 0.3 eV": 0.48, "0 to 1.5 eV": 0.56}, "shares_at_the_fermi_level_percent": {"Fe 3d": 79, "Ge 4p": 8, "Ge 4s": 2, "the rest": 11}, "states_at_the_fermi_level_per_eV_per_atom_of_its_element": {"Fe 3d": 0.54, "Ge 4s": 0.055, "Ge 4p": 0.22}}, "structure": {"cell": {"a": 6.333, "c": 3.029}, "sites": [["Fe", "8h", 0.1934, 0.3941, 0], ["Ge", "2a", 0, 0, 0]], "relaxed_in": "r²SCAN", "starting_structure": "a calculated one from the Alexandria database"}, "ground_state": {"method": "r²SCAN", "program": "our DFT code", "energy_above_hull_meV_per_atom": 36, "magnetic_order": "ferromagnetic"}, "notes_on_the_results": {"notes": ["Within 1.5 eV of the Fermi level the density of states, per eV and atom and averaged over about 0.1 eV, is highest (1.44) at −1.15 eV. Within 1.5 eV of the Fermi level it is lowest (0.42) at +0.65 eV.", "The remaining notes are on the crystal's structure and ground state.", "Another structure of this formula, one built by analogy with a form of Pd₄Ge, in space group P-1, lies 31 meV per atom below the crystal."]}, "run_times": {"this_property": ["Our DFT code, r²SCAN single point with density of states (5 atoms, 13×13×13 k-mesh, 24×24×24 k-mesh for the density of states, spin-polarised): 66 s on 16 vCPUs (AMD EPYC)."]}}